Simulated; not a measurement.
{"formula": "Ca2Mg3Pd4", "space_group": "Cmce", "property": "optical response and colour of a metal", "method": {"name": "r²SCAN", "program": "dft", "known_error": "In our tests on 21 metals, its reflectance near 633 nm missed the measured one by 4 percentage points in the median, but by 19 to 28 in copper, TiN and AuAl₂, and in an earlier test by 38 in VN."}, "notes": ["The spectrum is that of independent particles, without local fields or spin–orbit coupling. The free electrons' damping isn't calculated, but taken as 0.1 eV. The transitions between bands are smeared by 0.1 eV, and their lifetimes, which would smooth peaks and dips, are left out.", "A reflectance is a flat surface's at normal incidence, and the colour is that of its mirror reflection in daylight. They and ε are means over polarisations. The film is free-standing and has that mean ε, and the sunlight is AM1.5G. The sphere is far smaller than the wavelength, and a value for a range is a mean over photon energy.", "The lowest plasmon is taken as the first energy at which ε₁ rises through zero with an ε₂ under 2, or under 5 if that zero is sharp. The strongest peak of energy loss can lie far higher. Over 8 eV ε₁ often grazes zero, so the plasmon can be many eV wide, and another zero could have counted. Its energy hasn't been tested against measurement."], "structure": {"cell": {"a": 5.903, "b": 16.361, "c": 7.351}, "sites": [["Ca", "8f", 0, 0.1018, 0.4128], ["Mg", "4a", 0, 0, 0], ["Mg", "8e", 0.25, 0.2686, 0.25], ["Pd", "8e", 0.25, 0.4311, 0.25], ["Pd", "8f", 0, 0.1673, 0.0231]], "relaxed_in": "r²SCAN", "starting_structure": "a calculated one from the Alexandria database"}, "values": {"unscreened_plasma_energy_of_free_electrons_eV": 3.34, "least_unscreened_plasma_energy_over_polarisations_eV": 3.15, "polarisation_of_plasmon_and_onset": "along c", "lowest_plasmon_eV": 8.44, "interband_onset_eV": null, "reflectance_percent": {"450 nm": 51, "550 nm": 61, "633 nm": 66, "650 nm": 67}, "permittivity_at_633_nm": {"ε1": -9.5, "ε2": 11}, "interband_ε2": {"0.5 eV": 132, "0.75 eV": 65, "1 eV": 34, "1.25 eV": 25, "1.5 eV": 17, "2 eV": 10, "3 eV": 7.0, "5 eV": 3.7}, "plasmonic_quality_−ε1/ε2_at_633_nm": 0.89, "colour_CIELAB": {"L*": 82, "a*": 1, "b*": 9, "C*": 9}, "sunlight_absorbed_by_an_opaque_piece_percent": 31, "daylight_through_a_10_nm_film_percent": 40, "width_of_hyperbolic_range_eV": 0.0, "absorption_of_a_small_sphere_in_water_um2_per_um3": {"400 to 700 nm": 30, "700 to 1350 nm": 4.5}, "mean_interband_ε2_from_800_to_2500_nm": 47}, "ground_state": {"method": "r²SCAN", "program": "dft", "energy_above_hull_meV_per_atom": 61, "magnetic_order": "none"}, "notes_on_the_results": {"notes": ["The free electrons' plasma energy is 3.34 eV (3.2 along a, 3.3 along b and 3.6 along c). The plasmon is given for light polarised along c, where the crystal conducts best. With the transitions between bands, the lowest plasmon lies at 8.44 eV, where that polarisation's ε₁ rises through zero and ε₂, with the free electrons' part, is 1.5. By axis, the lowest plasmons are: 7.80 eV along a, 7.91 eV along b and none under 8 eV along c.", "For light polarised along c, the ε₂ of the transitions between bands is already over 1 at 0.3 eV, the lowest energy that is looked at, so no onset is given. A clear window, in which it stays under 1 just above the plasmon, is looked for only where the plasmon lies under 5 eV.", "At 633 nm, depending on the polarisation, it reflects 63% along a, 71% along b and 66% along c, a contrast of 8 points.", "The absorption of a small sphere of it in water has no strong, clear peak between 0.5 and 5 eV, but rises to 118 μm² per μm³ by 5 eV. The sphere's plasmon needs ε₁ near −3.5 and a small ε₂.", "From 7.81 eV to 8 eV, the highest that is looked at, ε₁ is negative for one polarisation and positive for another. But to count as hyperbolic it has to be larger in size than ε₂ in both, and no such range is 0.05 eV wide. Within that stretch it comes nearest at 7.99 eV, where ε is 0.21 + 1.5i along a, 0.12 + 1.4i along b and −0.52 + 1.7i along c."]}, "run_times": {"this_property": ["r²SCAN single point with independent-particle optics (18 atoms, 162 k-points, 285 bands, k·p interpolation between the k-points): 78 s on 16 vCPUs (AMD EPYC)."]}}